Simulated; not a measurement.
{"formula": "BaSr7Mn2Ti6O24", "space_group": "Amm2", "property": "band gap", "method": {"name": "HSE06, without phonons or spin–orbit coupling", "program": "dft", "known_error": "In our tests on 44 magnetic insulators of 3d metals, HSE06 missed the measured gap, mostly an edge of absorption, by 0.7 eV on average, and was usually too wide."}, "notes": ["The remaining notes are on the crystal's structure and ground state.", "r²SCAN+U can choose the wrong magnetic order, or give one to a crystal that really has none."], "values": {"band_gap_eV": 2.23, "gap_type": null, "least_direct_gap_eV": null, "sizes_of_the_largest_moments_within_atomic_spheres_μB": {"Mn": 2.6}}, "structure": {"cell": {"a": 7.797, "b": 11.012, "c": 11.011}, "sites": [["Ba", "2a", 0, 0, 0.0005], ["Sr", "2a", 0, 0, 0.495], ["Sr", "2b", 0.5, 0, 0.0014], ["Sr", "2b", 0.5, 0, 0.4947], ["Sr", "4d", 0, 0.2466, 0.2474], ["Sr", "4e", 0.5, 0.2469, 0.2473], ["Mn", "4c", 0.2516, 0, 0.2486], ["Ti", "4c", 0.2512, 0, 0.7465], ["Ti", "8f", 0.2512, 0.2482, 0.4969], ["O", "2a", 0, 0, 0.2535], ["O", "2a", 0, 0, 0.7459], ["O", "2b", 0.5, 0, 0.2486], ["O", "2b", 0.5, 0, 0.7459], ["O", "4d", 0, 0.2468, 0.4973], ["O", "4e", 0.5, 0.2486, 0.4991], ["O", "8f", 0.252, 0.1222, 0.3715], ["O", "8f", 0.2502, 0.1249, 0.6221], ["O", "8f", 0.2529, 0.1242, 0.1275], ["O", "8f", 0.254, 0.1271, 0.8722]], "relaxed_in": "r²SCAN+U (U = 1.7 eV on Mn and 1.4 eV on Ti)", "starting_structure": "a calculated one from the Materials Project"}, "ground_state": {"method": "r²SCAN+U", "program": "dft", "energy_above_hull_meV_per_atom": 15, "band_gap_eV": 1.17, "magnetic_order": "antiferromagnetic"}, "notes_on_the_results": {"notes": ["Whether the gap is direct is left open, since the calculated cell, of 80 atoms, is nearly 16 copies of a smaller one, whose bands it folds together."]}, "run_times": {"this_property": ["HSE06 single point with band energies (80 atoms, 8 k-points, bands at 2 k-points, spin-polarised): 2.6 min on 32 vCPUs (AMD EPYC)."]}}